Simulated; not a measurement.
{"formula": "MoB2", "space_group": "R-3m", "property": "relaxed structure and formation energy", "method": {"name": "r²SCAN", "program": "dft", "known_error": "On alloys and other crystals with few anions or none in our tests, it missed measured formation enthalpies by 0.05 eV per atom and volumes by 1.5% on average."}, "notes": ["A learned potential took the relaxation's first steps, and DFT finished it. No distortion of lower symmetry was looked for, except any that an order of spins or orbitals brings, so the crystal may be unstable against one.", "The hull is built from a list of measured and predicted phases of these elements, in the same method. Most of those were relaxed by a learned potential and then loosely by DFT, which in a few left the potential's cell as it was.", "In our tests the cohesive energies of 22 transition metals missed by 0.4 eV per atom on average, and a compound carries its elements' errors in proportion.", "The states at the Fermi level are averaged over about 0.1 eV.", "A label such as B1 counts that element's sites, in the structure's order.", "The formation energy is relative to bcc Mo and α-rhombohedral B."], "caution": "Some of these results are doubtful; see the notes after them.", "structure": {"cell": {"a": 3.014, "c": 20.861}, "sites": [["Mo", "6c", 0, 0, 0.0755], ["B", "6c", 0, 0, 0.1816], ["B", "6c", 0, 0, 0.3322]], "relaxed_in": "r²SCAN", "before_relaxation": {"source": "a calculated one from the Materials Project", "space_group": "R-3m", "cell": {"a": 3.015, "c": 20.878}, "sites": [["Mo", "6c", 0, 0, 0.0757], ["B", "6c", 0, 0, 0.1817], ["B", "6c", 0, 0, 0.3321]]}}, "values": {"formation_energy_eV_per_atom": -0.449, "energy_above_hull_meV_per_atom": 0, "cohesive_energy_eV_per_atom": 6.45, "band_gap_eV": 0.0, "states_at_fermi_level_per_eV_per_atom": 0.3, "unenhanced_sommerfeld_coefficient_mJ_per_K2_per_mol_of_atoms": 0.72, "density_g_per_cm3": 7.14, "volume_Å3_per_atom": 9.12, "magnetic_order": "none", "dimensions_of_bonding": 3, "is_polar": false, "nearest_neighbours_Å": {"B–B": 1.74, "Mo–B": 2.21}, "neighbours": {"Mo": "10 B (1 at 2.21, 3 at 2.33 and 6 at 2.36 Å) and 7 Mo (6 at 3.01 and 1 at 3.15 Å)", "B1": "3 B at 1.85 Å and 4 Mo (1 at 2.21 and 3 at 2.36 Å)", "B2": "3 B at 1.74 Å and 6 Mo (3 at 2.33 and 3 at 2.36 Å)"}, "lowest_mixture_of_other_formulas": [{"formula": "MoB3", "space_group": "R-3m", "share_of_atoms": 0.667, "formation_energy_eV_per_atom": -0.335, "structure_is_from": "the Materials Project"}, {"formula": "MoB", "space_group": "I4_1/amd", "share_of_atoms": 0.333, "formation_energy_eV_per_atom": -0.525, "structure_is_from": "the Materials Project"}], "energy_above_that_mixture_meV_per_atom": -51}, "measured": ["The measured bulk modulus is 296 GPa, at room temperature, by x-ray diffraction under pressure (Tang et al., Chemistry of Materials, 2020).", "The measured hardness is 22 GPa, a Vickers hardness, by indentation, on a sample synthesised at high pressure (Tao et al., RSC Advances, 2013).", "The measured linear thermal expansion is 5.8 × 10⁻⁶/K, in the basal plane, at 300 K, by x-ray diffraction, on a powder (Lonnberg, Journal of the Less-Common Metals, 1988).", "Measured on MoB2 (phase not stated): Sommerfeld coefficient 1.13 mJ/(K²·mol of atoms).", "Measured on MoB2 (phase not stated): band gap 0 eV (a metal, no gap).", "Measured on MoB2 (hexagonal, P6/mmm): band gap 0 eV (metallic, no gap).", "Measured on MoB2 (hexagonal, P6/mmm): cohesive energy 6.55 eV per atom (atomization energy from thermochemical data at 298 K).", "Measured on MoB2 (phase not stated): cohesive energy 6.448 eV per atom (derived from formation enthalpy at 298 K).", "Measured on MoB2 (phase not stated): cohesive energy 446.1 kcal/mol (derived from formation enthalpy at 298 K).", "Measured: density 7.12 g/cm³ (rhomb).", "Measured on MoB2 (phase not stated): formation enthalpy -23 kcal/mol, or -0.332 eV/atom (298 K).", "Measured on MoB2 (hexagonal, P6/mmm): formation enthalpy -96.3 kJ/mol (298 K).", "Measured on MoB2 (hexagonal, P6/mmm): formation enthalpy -96.2 kJ/mol (298 K).", "Measured on B2Mo (P6/mmm): volume 8.36 Å³/atom (diffraction).", "Measured on B2Mo (P6/mmm): volume 8.14 Å³/atom (diffraction).", "Measured on B2Mo (P6/mmm): volume 8.27 Å³/atom (diffraction)."], "notes_on_the_results": {"notes": ["Another structure of this formula, one built by analogy with a form of WB₂, in space group P6_3/mmc, lies 3 meV per atom above the crystal, which counts as a tie, and has nearly the same volume.", "The relaxed crystal is itself among the listed phases, one from the Materials Project, and the Materials Project or the COD lists a sample in its space group.", "No lower state came from starting with parallel spins."]}, "run_times": {"relaxation_and_ground_state": ["r²SCAN single point, 5 runs (6 atoms): from 3 s (722 k-points, light settings) to 15 s (722 k-points, spin-polarised, light settings) on 4 vCPUs, summing to 33 s.", "r²SCAN relaxation (6 atoms, 784 k-points, 6 steps): 14 s on 4 vCPUs (AMD EPYC).", "r²SCAN single point with band energies (6 atoms, 1,024 k-points, bands at 438 k-points): 17 s on 4 vCPUs (Intel Xeon).", "Together these used 4.3 vCPU-minutes."]}}